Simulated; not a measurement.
{"formula": "CuScW2O8", "space_group": "P-1", "property": "effective masses", "method": {"name": "r²SCAN without spin–orbit coupling or phonons, as the bare bands' conductivity masses, averaged over each edge's carriers at 300 K", "program": "The DFT code and BoltzTraP2 26.3.1"}, "notes": ["A carrier's mass is the harmonic mean over directions.", "The distance to the next band is the least at one k-point, among the states within 0.1 eV of the edge.", "Spin–orbit coupling on its heavy atoms can change the masses markedly.", "Coordinates of k are in the reciprocal axes of the conventional cell.", "The remaining notes are on the crystal's structure and ground state.", "r²SCAN binds monovalent Cu in oxides too weakly against divalent Cu and the metal, by about 0.1 eV for each Cu atom in our test against measurement. So it makes Cu₂O unstable against CuO and Cu, though the real one is stable.", "r²SCAN puts Cu's and Ag's filled d levels too high, so such a compound's gap is typically 0.8 to 1.5 eV too narrow, and can close."], "caution": "Some of these results are doubtful; see the notes after them.", "values": {"electron_mass_mₑ": 1.9, "electron_masses_by_direction_mₑ": {"at 25° from [10−1]": 1.2, "at 6° from b": 1.6, "at 10° from [101]": 9.3}, "electron_density_of_states_mass_mₑ": 3.6, "effective_density_of_conduction_states_at_300_K_per_cm3": 1.7e+20, "conduction_bottom_at": "zone-boundary point k = (0, 0.5, 0.5)", "distance_to_the_next_conduction_band_eV": 0.27, "hole_mass_mₑ": 3.2, "hole_masses_by_direction_mₑ": {"at 16° from [10−1]": 2.1, "along [101]": 3.2, "at 13° from the normal to the ac plane": 7.0}, "hole_density_of_states_mass_mₑ": 3.0, "effective_density_of_valence_states_at_300_K_per_cm3": 1.3e+20, "valence_top_at": "zone-boundary point k = (0.5, 0, 0)", "distance_to_the_next_valence_band_eV": 0.66}, "structure": {"cell": {"a": 4.983, "b": 5.815, "c": 5.874, "alpha": 69.3, "beta": 65.46, "gamma": 89.54}, "sites": [["Cu", "1a", 0, 0, 0], ["Sc", "1e", 0.5, 0.5, 0], ["W", "2i", 0.2581, 0.8197, 0.4863], ["O", "2i", 0.1678, 0.1767, 0.2967], ["O", "2i", 0.2521, 0.6954, 0.251], ["O", "2i", 0.2784, 0.5617, 0.7531], ["O", "2i", 0.343, 0.0324, 0.7026]], "relaxed_in": "r²SCAN", "starting_structure": "a calculated one from the Alexandria database"}, "ground_state": {"method": "r²SCAN", "program": "dft", "energy_above_hull_meV_per_atom": 28, "magnetic_order": "none"}, "notes_on_the_results": {"notes": ["The gap of these bands, 1.10 eV, is well under HSE06's with spin–orbit coupling, 2.08, so their edges may be other states than the real ones, or have other shapes.", "The remaining notes are on the crystal's structure and ground state.", "Another structure of this formula, one from the Materials Project in space group C2/c, lies 26 meV per atom below the crystal."], "on_the_method": {"known_error": "We have no test on bands as narrow as its holes', whose masses depend strongly on the functional, and whose real carriers often hop as small polarons."}}, "run_times": {"this_property": ["r²SCAN single point with band energies, 5 runs (12 atoms, 64 k-points): from 8 s (bands at 232 k-points) to 17 s (bands at 298 k-points) on 16 vCPUs (AMD EPYC), summing to 64 s.", "BoltzTraP2, band interpolation and Boltzmann transport (12 atoms, 4 bands, 701 irreducible k-points): 17 s on 4 vCPUs (AMD EPYC).", "Together these used 18 vCPU-minutes."]}}